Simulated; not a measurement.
{"formula": "SrNiIrB2", "space_group": "I-4m2", "property": "electric field gradients and quadrupole couplings", "method": {"name": "r²SCAN", "program": "our DFT code", "known_error": "These runs use's own PAW data, which differ from the ground state's."}, "notes": ["The gradients are for atoms at rest. Vzz is the tensor's principal value of largest size. A coupling is the size of eQVzz/h, for the isotope's tabulated quadrupole moment Q (Stone, IAEA, INDC(NDS)-0833, 2021).", "Spin–orbit coupling is left out, which can move the gradients at and beside Ir. In our tests it moved some heavy elements' by next to nothing, and Bi's in Bi₂Se₃ by over half."], "caution": "Some of these results are doubtful; see the notes after them.", "values": {"sites": {"Sr": {"Vzz_1e21_V_per_m2": -7.52, "asymmetry": 0.0, "isotope": "87Sr", "quadrupole_coupling_size_MHz": 55.5, "highest_NQR_line_MHz": 9.24}, "Ni": {"Vzz_1e21_V_per_m2": -1.25, "asymmetry": 0.0, "isotope": "61Ni", "quadrupole_coupling_size_MHz": 4.88, "highest_NQR_line_MHz": 2.44}, "Ir": {"Vzz_1e21_V_per_m2": 19.2, "asymmetry": 0.0, "Vzz_axis": "along c", "isotope": "191Ir", "quadrupole_coupling_size_MHz": 380, "highest_NQR_line_MHz": 190}, "B": {"Vzz_1e21_V_per_m2": -0.77, "asymmetry": 0.91, "isotope": "11B", "quadrupole_coupling_size_MHz": 0.755, "highest_NQR_line_MHz": 0.426}}}, "structure": {"cell": {"a": 3.688, "c": 10.97}, "sites": [["Sr", "2a", 0, 0, 0], ["Ni", "2c", 0, 0.5, 0.25], ["Ir", "2d", 0, 0.5, 0.75], ["B", "4e", 0, 0, 0.3356]], "relaxed_in": "r²SCAN", "starting_structure": "a calculated one from the Alexandria database"}, "ground_state": {"method": "r²SCAN", "program": "our DFT code", "energy_above_hull_meV_per_atom": 83, "magnetic_order": "none"}, "notes_on_the_results": {"notes": ["By Löwdin's projections in our DFT code, Ir's d orbitals hold 7.79 electrons, and dxy + dx²−y² − (dxz + dyz)/2 − dz² is −0.22, with z along the axis of Vzz. These counts move charge from anions to cations, so they compare only between sites with like neighbours, and to about 0.03 electron. A positive imbalance makes Vzz more positive, but uneven p orbitals, which aren't counted, often outweigh it.", "The gradient at Ir is less sure than the known error says.", "The gradient at Ni is less sure than the known error says. In our repeats of gradients over 0.3 × 10²¹ V/m² that passed our other checks, our DFT code's and VASP's sizes differed by over a quarter at 17 of 48 sites of Ni, against 4% of the sites of most other elements.", "At Sr, Ni and B, a coarser mesh of k-points may change the gradient by up to a quarter, or by 0.04 × 10²¹ V/m² where it is small.", "Where the asymmetry is near 1, Vzz's sign and axis say little."]}, "run_times": {"this_property": ["Our DFT code, r²SCAN single point with electric field gradients (5 atoms, 6,561 k-points): 1.9 min on 4 vCPUs (Intel Xeon).", "Our DFT code, r²SCAN single point with electric field gradients on a coarser k-mesh as a check (5 atoms, 2,304 k-points): 31 s on 4 vCPUs (Intel Xeon).", "Our DFT code, r²SCAN single point (5 atoms, 1,200 k-points): 24 s on 4 vCPUs (Intel Xeon).", "Together these used 11 vCPU-minutes."]}}